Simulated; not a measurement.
{"formula": "Y4Au3Al", "space_group": "Pmm2", "property": "relaxed structure and formation energy", "method": {"name": "r²SCAN", "program": "our DFT code", "known_error": "On alloys and other crystals with few anions or none in our tests, it missed measured formation enthalpies by 0.05 eV per atom and volumes by 1.5% on average. Its competing phases and elements may have used one too. Put on one zero, their energies agreed within 0.13 meV per atom in nine of ten, but about one magnetic run in fifty ended in another state."}, "notes": ["A learned potential took the relaxation's first steps, and DFT finished it. No distortion of lower symmetry was looked for, except any that an order of spins or orbitals brings, so the crystal may be unstable against one.", "The values with spin–orbit coupling rest on a further run, with no atom moved. All the others leave it out. In our tests on six compounds, our DFT code and VASP differed by 0.01 eV per atom on average in the coupling's effect on the formation energy.", "The hull is built from a list of measured and predicted phases of these elements, in the same method. Most of those were relaxed by a learned potential and then loosely by DFT, which in a few left the potential's cell as it was.", "In our tests the cohesive energies of 22 transition metals missed by 0.4 eV per atom on average, and a compound carries its elements' errors in proportion.", "The states at the Fermi level are averaged over about 0.1 eV.", "A label such as Y1 counts that element's sites, in the structure's order.", "The formation energy is relative to hcp Y (ferromagnetic in r²SCAN, unlike the real metal; the moments lower that metal by about 40 meV per Y atom), fcc Au and fcc Al.", "Our list of phases has no other structure of this formula, so none was compared."], "values": {"formation_energy_eV_per_atom": -0.815, "energy_above_hull_meV_per_atom": 25, "cohesive_energy_eV_per_atom": 4.61, "band_gap_eV": 0.0, "states_at_fermi_level_per_eV_per_atom": 0.73, "unenhanced_sommerfeld_coefficient_mJ_per_K2_per_mol_of_atoms": 1.71, "density_g_per_cm3": 8.39, "volume_Å3_per_atom": 24.09, "magnetic_order": "none", "formation_energy_with_spin_orbit_eV_per_atom": -0.85, "band_gap_with_spin_orbit_eV": 0.0, "states_at_fermi_level_with_spin_orbit_per_eV_per_atom": 0.69, "dimensions_of_bonding": 3, "is_polar": true, "nearest_neighbours_Å": {"Au–Al": 2.83, "Y–Au": 2.97}, "neighbours": {"Y1": "3 Au (1 at 3.00 and 2 at 3.12 Å), 4 Al at 3.07 Å and 6 Y (2 at 3.77 and 4 at 3.83 Å)", "Y2": "5 Au (1 at 2.97 and 4 at 3.07 Å), 2 Al at 3.11 Å and 6 Y (2 at 3.77 and 4 at 3.80 Å)", "Y3": "7 Au (4 at 3.02, 2 at 3.14 and 1 at 3.18 Å) and 8 Y (2 at 3.77, 4 at 3.80 and 2 at 3.84 Å)", "Y4": "6 Au (4 at 3.02 and 2 at 3.12 Å), 1 Al at 3.24 Å and 8 Y (2 at 3.77, 4 at 3.83 and 2 at 3.84 Å)", "Au1 and Au2": "2 Au at 2.98 Å and 7 Y at 2.97 to 3.14 Å", "Au3": "2 Al at 2.83 Å and 7 Y (4 at 3.07, 2 at 3.12 and 1 at 3.18 Å)", "Al": "2 Au at 2.83 Å and 7 Y (4 at 3.07, 2 at 3.11 and 1 at 3.24 Å)"}, "shortest_distances_of_other_pairs_Å": {"Al–Al": 3.77}, "lowest_mixture_of_other_formulas": [{"formula": "YAu", "space_group": "Cmcm", "share_of_atoms": 0.625, "formation_energy_eV_per_atom": -0.957, "structure_is_from": "the Materials Project"}, {"formula": "YAl2", "space_group": "Fd-3m", "share_of_atoms": 0.188, "formation_energy_eV_per_atom": -0.581, "structure_is_from": "the Materials Project"}, {"formula": "Y2Au", "space_group": "Pnma", "share_of_atoms": 0.188, "formation_energy_eV_per_atom": -0.709, "structure_is_from": "the Materials Project"}], "energy_above_that_mixture_meV_per_atom": 25}, "structure": {"cell": {"a": 3.773, "b": 4.575, "c": 11.166}, "sites": [["Y", "1a", 0, 0, 0], ["Y", "1b", 0, 0.5, 0.2941], ["Y", "1c", 0.5, 0, 0.5069], ["Y", "1d", 0.5, 0.5, 0.7827], ["Au", "1a", 0, 0, 0.7313], ["Au", "1b", 0, 0.5, 0.5603], ["Au", "1c", 0.5, 0, 0.2224], ["Al", "1d", 0.5, 0.5, 0.0729]], "relaxed_in": "r²SCAN", "before_relaxation": {"source": "a calculated one from the Alexandria database", "space_group": "Pmm2", "cell": {"a": 3.739, "b": 4.649, "c": 11.204}, "sites": [["Y", "1a", 0, 0, 0], ["Y", "1b", 0, 0.5, 0.2952], ["Y", "1c", 0.5, 0, 0.507], ["Y", "1d", 0.5, 0.5, 0.7862], ["Au", "1a", 0, 0, 0.7314], ["Au", "1b", 0, 0.5, 0.5619], ["Au", "1c", 0.5, 0, 0.2245], ["Al", "1d", 0.5, 0.5, 0.0718]]}}, "notes_on_the_results": {"notes": ["The relaxed crystal is itself among the listed phases, one from Alexandria.", "No lower state came from starting with parallel or opposed spins. The first, coarse run had moments, which died in the relaxation."]}, "run_times": {"relaxation_and_ground_state": ["The learned potential PET-MAD, first guess at the structure, which DFT may not use (8 atoms): 10 s on 4 vCPUs (Intel Xeon).", "Our DFT code, r²SCAN single point, 8 runs (8 atoms): from 15 s (192 k-points, light settings) to 55 s (168 k-points, spin-polarised, light settings) on 4 vCPUs (AMD EPYC), summing to 4.3 min.", "Our DFT code, r²SCAN single point, 4 runs (16 atoms, spin-polarised, light settings): from 28 s (96 k-points) to 45 s (84 k-points) on 16 vCPUs (AMD EPYC), summing to 2.3 min.", "Our DFT code, r²SCAN relaxation, 3 runs (8 atoms): from 21 s (480 k-points, 4 steps) to 50 s (210 k-points, spin-polarised, 5 steps) on 16 vCPUs, summing to 1.8 min.", "Our DFT code, r²SCAN single point with band energies (8 atoms, 252 k-points, bands at 222 k-points): 15 s on 16 vCPUs (AMD EPYC).", "Our DFT code, r²SCAN single point with density of states (8 atoms, 120 k-points, 960-point k-mesh for the density of states): 11 s on 16 vCPUs (AMD EPYC).", "Our DFT code, r²SCAN+SOC single point with density of states (8 atoms, 120 k-points, 960-point k-mesh for the density of states): 48 s on 16 vCPUs (AMD EPYC).", "Together these used 1.7 vCPU-hours."]}}